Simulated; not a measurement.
{"formula": "Ba2Pt2Au", "space_group": "Immm", "property": "optical response and colour of a metal", "method": {"name": "r²SCAN", "program": "dft", "known_error": "In our tests on 21 metals, its reflectance near 633 nm missed the measured one by 4 percentage points in the median, but by 19 to 28 in copper, TiN and AuAl₂, and in an earlier test by 38 in VN."}, "notes": ["The spectrum is that of independent particles, without local fields or spin–orbit coupling. The free electrons' damping isn't calculated, but taken as 0.1 eV. The transitions between bands are smeared by 0.1 eV, and their lifetimes, which would smooth peaks and dips, are left out.", "A reflectance is a flat surface's at normal incidence, and the colour is that of its mirror reflection in daylight. They and ε are means over polarisations. The film is free-standing and has that mean ε, and the sunlight is AM1.5G. The sphere is far smaller than the wavelength, and a value for a range is a mean over photon energy. The dip is the lowest clear local minimum from 390 to 750 nm, and its place is only rough.", "r²SCAN puts the filled d bands of Au too high, so any transitions from them begin too low, in a true metal by some tenths of an eV.", "The lowest plasmon is taken as the first energy at which ε₁ rises through zero with an ε₂ under 2, or under 5 if that zero is sharp. The strongest peak of energy loss can lie far higher. Over 8 eV ε₁ often grazes zero, so the plasmon can be many eV wide, and another zero could have counted. Its energy hasn't been tested against measurement."], "values": {"unscreened_plasma_energy_of_free_electrons_eV": 3.33, "least_unscreened_plasma_energy_over_polarisations_eV": 1.99, "polarisation_of_plasmon_and_onset": "along b", "lowest_plasmon_eV": 9.39, "interband_onset_eV": null, "reflectance_percent": {"450 nm": 40, "550 nm": 41, "633 nm": 45, "650 nm": 46}, "permittivity_at_633_nm": {"ε1": 1.6, "ε2": 12}, "dip_in_reflectance": {"wavelength_nm": 480, "reflectance_percent": 39}, "interband_ε2": {"0.5 eV": 15, "0.75 eV": 18, "1 eV": 23, "1.25 eV": 19, "1.5 eV": 14, "2 eV": 11, "3 eV": 9.6, "5 eV": 6.9}, "colour_CIELAB": {"L*": 71, "a*": 3, "b*": 3, "C*": 4}, "sunlight_absorbed_by_an_opaque_piece_percent": 54, "daylight_through_a_10_nm_film_percent": 41, "width_of_hyperbolic_range_eV": 0.0, "absorption_of_a_small_sphere_in_water_um2_per_um3": {"400 to 700 nm": 16, "700 to 1350 nm": 6.1}, "mean_interband_ε2_from_800_to_2500_nm": 18}, "structure": {"cell": {"a": 4.873, "b": 5.69, "c": 9.432}, "sites": [["Ba", "4i", 0, 0, 0.3063], ["Pt", "4g", 0, 0.2534, 0], ["Au", "2b", 0, 0.5, 0.5]], "relaxed_in": "r²SCAN", "starting_structure": "a calculated one from the Alexandria database"}, "ground_state": {"method": "r²SCAN", "program": "dft", "energy_above_hull_meV_per_atom": 49, "magnetic_order": "none"}, "notes_on_the_results": {"notes": ["The free electrons' plasma energy is 3.33 eV (3.4 along a, 4.2 along b and 2.0 along c). The plasmon is given for light polarised along b, where the crystal conducts best. That polarisation's ε₁ first rises through zero at 0.74 eV, but with an ε₂ of 22 that is too damped to count as a plasmon. The lowest zero that is sharp, or has little loss, is the plasmon at 9.39 eV. By axis, the lowest plasmons are: 6.69 eV (a zero at 0.66 eV is too damped) along a, none under 8 eV (a zero at 0.74 eV is too damped) along b and none under 8 eV (a zero at 0.49 eV is too damped) along c.", "Up to 8 eV, the mean ε₂ of the transitions between bands has local peaks of 24 at 1.1 eV and 4.0 at 7.2 eV. For light polarised along b, the ε₂ of the transitions between bands is already over 1 at 0.3 eV, the lowest energy that is looked at, so no onset is given. A clear window, in which it stays under 1 just above the plasmon, is looked for only where the plasmon lies under 5 eV.", "At 633 nm, by axis, ε is −6.5 + 16i along a, 1.9 + 14i along b and 9.4 + 6.5i along c. Depending on the polarisation, it reflects 59% along a, 45% along b and 32% along c, a contrast of 28 points by the unrounded values.", "The absorption of a small sphere of it in water has no strong, clear peak between 0.5 and 5 eV, but rises to 77 μm² per μm³ by 5 eV. The sphere's plasmon needs ε₁ near −3.5 and a small ε₂.", "From 1.05 eV to 4.79 eV, ε₁ is negative for one polarisation and positive for another, and that is the widest of several such stretches. But to count as hyperbolic it has to be larger in size than ε₂ in both, and no such range is 0.05 eV wide. Within that stretch it comes nearest at 4.20 eV, where ε is −3.9 + 7.6i along a, −1.6 + 6.1i along b and 6.1 + 12i along c."]}, "run_times": {"this_property": ["r²SCAN single point with independent-particle optics (5 atoms, 576 k-points, 288-point k-mesh for the optics, 96 bands, k·p interpolation between the k-points): 76 s on 4 vCPUs (AMD EPYC)."]}}